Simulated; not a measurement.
{"formula": "MnGaRhO6", "space_group": "P4_2nm", "property": "magnetic moments under pressure", "method": {"name": "r²SCAN+U (U = 1.7 eV on Mn), from cells of slightly less and more volume with the shape and atoms relaxed, at 0 K", "program": "dft", "known_error": "In our tests of r²SCAN on three strongly magnetic metals, the net moment's fall with pressure was within 12% of the measured one in two of them, but three times too small in YFe₂, and in 29 crystals whose d ln m/d ln V was 1 or more, another meta-GGA found no magnetic order in half, and typically differed by a factor of two in the rest."}, "notes": ["The remaining notes are on the crystal's structure and ground state.", "r²SCAN+U can choose the wrong magnetic order, or give one to a crystal that really has none."], "caution": "The crystal's structure or ground state is in some doubt; see the notes after the results.", "values": {"log_moment_slope_with_log_volume": 0.76, "hydrostatic_bulk_modulus_GPa": 228}, "structure": {"cell": {"a": 4.468, "c": 8.934}, "sites": [["Mn", "2a", 0, 0, 0], ["Ga", "2a", 0, 0, 0.3317], ["Rh", "2a", 0, 0, 0.6653], ["O", "4c", 0.1902, 0.1902, 0.8372], ["O", "4c", 0.1938, 0.1938, 0.1624], ["O", "4c", 0.1987, 0.1987, 0.4981]], "relaxed_in": "r²SCAN+U (U = 1.7 eV on Mn)", "starting_structure": "a calculated one from the Alexandria database"}, "ground_state": {"method": "r²SCAN+U", "program": "dft", "energy_above_hull_meV_per_atom": 53, "magnetic_order": "ferrimagnetic"}, "notes_on_the_results": {"notes": ["With 2% less and more volume (steps of 0.02 in ln V), and the shape and atoms relaxed, in the same magnetic order, the pressure changes by +4.79 and −4.32 GPa, which is a bulk modulus of 228 GPa. Each 1% of volume changes a by 0.39% and c by 0.21%.", "The integral of the spin density's size, which is 0.57 μB per atom, changes by −1.49% when squeezed and by +1.57% when stretched, so d ln m/d ln V is 0.76. The net moment doesn't change.", "The remaining notes are on the crystal's structure and ground state.", "The crystal comes out as a metal with its U, which suits insulators: a U favours moments, and an order of charges or orbitals that would open a gap can be missed.", "The ground state leaves out spin–orbit coupling, which is strong on Rh, and can change or remove the moments, and with them the order and any gap."]}, "run_times": {"this_property": ["r²SCAN+U relaxation in a fixed cell, 5 runs (18 atoms, 486 k-points, spin-polarised): from 32 s (4 steps) to 2.1 min (5 steps) on 16 vCPUs, summing to 5.7 min."]}}